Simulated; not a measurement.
{"formula": "ZnPdBr6", "space_group": "C2/m", "property": "orbital make-up of the electronic states", "method": {"name": "r²SCAN+rVV10, with Löwdin's projections of the states", "program": "our DFT code", "known_error": "In our tests on 61 crystals, our DFT code and VASP agreed within 0.05 eV on a centre and 1 point on a share nine times in ten, but another choice of orbitals often changes a share by 10 to 60% of itself, and typically moves a centre by 0.1 eV, or by 0.3 for an early metal's d and 0.7 for a metal's p."}, "notes": ["Our DFT code projects the states on free atoms' orbitals, made orthogonal by Löwdin's method, and our own script averages over energy, so counts and shares are approximate.", "A shell's centre is the mean energy of the middle 80% of its filled states, over all its element's atoms, and its marks are the means around their 10% and 90% points. Its count includes its share of the bonds, so a formally empty shell has one too.", "In our tests against measurement (in arXiv:1505.05245 and arXiv:2007.11150), r²SCAN put the d states of Zn and Cd 1.6 to 3.2 eV too high.", "Energies are from the valence-band top, and states are counted down to −12 eV, or −17 for Zn 3d and Br 4p. A shell may have gaps between its marks, so its centre is a mean and needn't be a level. Weight in a distant band can pull a mark far out, and the centre too.", "The shares of the highest filled and the lowest empty state are means over any states that are degenerate with them. Those within 0.3 eV can differ, since a flatter band nearby can outweigh that state.", "The rest of the states lies in shells that aren't named, such as most elements' outer s, or in no orbital, as between the atoms. Most metals' empty p shells aren't projected on, so their neighbours' counts and shares take in part of that weight.", "These states are calculated without spin–orbit coupling, which would split Br 4p."], "caution": "The crystal's structure or ground state is in some doubt; see the notes after the results.", "structure": {"cell": {"a": 7.905, "b": 10.412, "c": 6.398, "beta": 110.46}, "sites": [["Zn", "2a", 0, 0, 0], ["Pd", "2c", 0, 0, 0.5], ["Br", "4i", 0.2693, 0, 0.3856], ["Br", "8j", 0.1285, 0.1659, 0.7929]], "relaxed_in": "r²SCAN+rVV10", "starting_structure": "a calculated one from the Alexandria database"}, "values": {"filled_shells": {"Zn 3d": {"electrons_per_atom": 10.0, "centre_eV": -5.75, "lower_mark_eV": -5.9, "upper_mark_eV": -5.2}, "Pd 4d": {"electrons_per_atom": 8.5, "centre_eV": -3.58, "lower_mark_eV": -4.8, "upper_mark_eV": -1.2}, "Br 4p": {"electrons_per_atom": 5.3, "centre_eV": -1.81, "lower_mark_eV": -4.4, "upper_mark_eV": -0.4}}, "shares_within_0.3_eV_of_the_valence_band_top_percent": {"Br 4p": 97, "Pd 4d": 2, "Zn 3d": 1, "the rest": 1}, "shares_within_0.3_eV_of_the_conduction_band_bottom_percent": {"Br 4p": 62, "Pd 4d": 33, "the rest": 4}, "shares_of_the_highest_filled_state_percent": {"Br 4p": 96, "Zn 3d": 2, "Pd 4d": 1}, "shares_of_the_lowest_empty_state_percent": {"Br 4p": 61, "Pd 4d": 35, "the rest": 4}}, "ground_state": {"method": "r²SCAN+rVV10", "program": "our DFT code", "energy_above_hull_meV_per_atom": 64, "magnetic_order": "none"}, "notes_on_the_results": {"notes": ["The remaining notes are on the crystal's structure and ground state.", "In our tests on compounds of Rh, Ir, Pd, Pt or Au with oxygen or a halogen, so narrow a gap in r²SCAN+rVV10 was typically 45 to 65% narrower than HSE06's, which may itself be too wide."]}, "run_times": {"this_property": ["Our DFT code, r²SCAN+rVV10 single point with density of states (8 atoms, 5×5×5 k-mesh, 810-point k-mesh for the density of states): 27 s on 16 vCPUs (Intel Xeon)."]}}